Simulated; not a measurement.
{"formula": "NiPd3Te8", "space_group": "C2/m", "property": "electric field gradients and quadrupole couplings", "method": {"name": "r²SCAN+rVV10", "program": "dft", "known_error": "In our tests on 74 crystals, 83 quadrupole couplings of various elements lay typically 10% from the measured ones, and within 25% four times in five, though small ones can be far off."}, "notes": ["Spin–orbit coupling is left out, which can move the gradients at and beside Te. In our tests it moved some heavy elements' by next to nothing, and Bi's in Bi₂Se₃ by over half."], "caution": "Some of these results are doubtful; see the notes after them.", "values": {"sites": null}, "structure": {"cell": {"a": 10.354, "b": 8.017, "c": 8.659, "beta": 126.72}, "sites": [["Ni", "2a", 0, 0, 0], ["Pd", "2b", 0, 0.5, 0], ["Pd", "4f", 0.25, 0.25, 0.5], ["Te", "4i", 0.0316, 0, 0.321], ["Te", "4i", 0.4675, 0, 0.6668], ["Te", "8j", 0.2096, 0.2412, 0.1603]], "relaxed_in": "r²SCAN+rVV10", "starting_structure": "a calculated one from the Alexandria database"}, "ground_state": {"method": "r²SCAN+rVV10", "program": "dft", "energy_above_hull_meV_per_atom": 4, "magnetic_order": "none"}, "notes_on_the_results": {"notes": ["The gradients are for atoms at rest. Vzz is the tensor's principal value of largest size, in 10²¹ V/m², and η its asymmetry. C_Q is the size of eQVzz/h, for ⁶¹Ni, which has spin 3/2 and Q = +162 mb (Stone, IAEA, INDC(NDS)-0833, 2021). A site's number counts its element's sites in the structure's order. None is given as a value, since a gradient at Ni didn't settle.", "The gradient at Ni didn't settle, since its Vzz of about +0.65 changes by 0.18 on a coarser mesh of k-points.", "Vzz at other sites: Pd1 +1.77, Pd2 +1.86, Te1 +6.53, Te2 +10.7, Te3 +11.1.", "At another element's site that isn't called unsure, a coarser mesh of k-points may change the gradient by up to a quarter, or by 0.04 × 10²¹ V/m² where it is small."]}, "run_times": {"this_property": ["r²SCAN+rVV10 single point with electric field gradients, 2 runs (12 atoms): 21 s (288 k-points) and 42 s (640 k-points) on 16 vCPUs (AMD EPYC)."]}}